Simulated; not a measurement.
{"formula": "RhAl0.5Mn0.5", "space_group": "Pm-3m", "property": "random alloy", "of": {"alloy": "RhAl1-xMnx", "x": 0.5}, "method": {"name": "r²SCAN on a special quasirandom cell of 64 atoms, at 0 K and without the entropy of mixing", "program": "The DFT code, and icet 4.0 for the arrangement", "known_error": "We have no test on such alloys, and in our tests on eight alloys of two metals, the mixing energy missed the measured or fitted one by 17 meV per atom on average, and by 48 in Cu–Au."}, "notes": ["Those differ slightly, which adds to the error of any difference between the runs, and can by itself fail a check.", "The cell's spins were started in the antiferromagnetic order that was found for MnRh. No other start was tried, so a lower state may exist, and a real alloy's spins may be disordered. The mixing energy is taken from each end member's own lowest state, which for RhAl has no moments.", "In our tests on metals, r²SCAN made strong magnets' moments 14% too large on average, and gave moments to many that have no magnetic order, which can also shift a mixing energy.", "Spin–orbit coupling is left out, though it is strong on Rh, and can change or remove the moments, and with them the order and any gap.", "The distances are means over each shared site's 8 nearest atoms.", "The formation energy is relative to fcc Rh, antiferromagnetic δ-Mn (lower in r²SCAN than its usual form) and fcc Al."], "values": {"mixing_energy_meV_per_atom": -33.7, "interaction_parameter_eV_per_shared_site": -0.27, "formation_energy_eV_per_atom": -0.827, "net_spin_moment_μB_per_atom": 0.0, "mean_sizes_of_spin_moments_in_atomic_spheres_μB": {"Rh": 0.09, "Mn": 3.91}, "density_g_per_cm3": 8.78, "volume_Å3_per_atom": 13.6, "volume_above_vegards_law_percent": 0.2, "mean_nearest_neighbour_distances_Å": {"Rh–Al": 2.59, "Rh–Mn": 2.62}}, "structure": {"cell": {"a": 3.008}, "sites": [["Rh", "1a", 0, 0, 0], [{"Al": 0.5, "Mn": 0.5}, "1b", 0.5, 0.5, 0.5]], "relaxed_in": "r²SCAN", "starting_structure": "one between the relaxed RhAl and MnRh, both begun in the structure of RhAl, which is a calculated one from the Materials Project"}, "ground_state": {"method": "r²SCAN", "program": "dft", "energy_above_hull_meV_per_atom": 19}, "notes_on_the_results": {"notes": ["Among measured and predicted phases the hull is of Rh2MnAl (Fm-3m), and lies 53 meV per atom below the end members in this structure, from which the mixing energy is taken.", "The mixing energy takes the end members on the cell's own k-points, and would be −33.6 meV per atom with them on their usual meshes. In our tests on small cells of metals, the k-points left errors of up to 4 meV per atom in the mixing energy.", "The structure is the supercell's average, in RhAl's symmetry, and the atoms lie up to 0.09 Å from its sites. A learned potential took the relaxation's first steps, and DFT finished it.", "The crystal lies 19 meV per atom above another structure of this formula, one from the Materials Project in space group Fm-3m. That structure has a formation energy of −0.845 eV per atom and 13.5 Å³ per atom, and is listed with 4 atoms in its primitive cell. On its own mesh of k-points, that structure's gap is zero in r²SCAN. The Materials Project or the COD lists a sample in that space group."]}, "run_times": {"this_property": ["r²SCAN single point, 12 runs: from 2 s (2 atoms, 2,048 k-points, light settings) to 25 s (2 atoms, 3,840 k-points) on 4 vCPUs, summing to 91 s.", "r²SCAN single point, 2 runs (8 atoms, spin-polarised): 11 s (2,048 k-points) and 35 s (960 k-points) on 16 vCPUs (AMD EPYC).", "r²SCAN single point (64 atoms, 120 k-points, spin-polarised): 3.0 min on 32 vCPUs (AMD EPYC).", "r²SCAN relaxation, 7 runs: from 4 s (2 atoms, 8,788 k-points, 4 steps) to 16 s (2 atoms, 8,788 k-points, spin-polarised, 4 steps) on 4 vCPUs, summing to 65 s.", "r²SCAN relaxation, 4 runs (spin-polarised): from 8 s (8 atoms, 392 k-points, 5 steps) to 6.4 min (64 atoms, 48 k-points, 4 steps) on 16 vCPUs (AMD EPYC), summing to 7.2 min.", "r²SCAN single point with band energies (2 atoms, 13×13×13 k-mesh, bands at 288 k-points): 3 s on 4 vCPUs (Intel Xeon 6975P-C).", "r²SCAN single point with band energies (8 atoms, 2,048 k-points, bands at 213 k-points, spin-polarised): 22 s on 16 vCPUs (AMD EPYC).", "The learned potential PET-OMat, first guess at the structure, which DFT may not use (2 atoms): 9 s on 4 vCPUs (AMD EPYC).", "r²SCAN single point (2 atoms, 2,048 k-points, spin-polarised, light settings): 6 s on 4 vCPUs (AMD EPYC).", "The learned potential PET-OMat, relaxations of the shaken end members, with the choice of their supercell (64 atoms): 23 s on 4 vCPUs (AMD EPYC).", "icet and the learned potential PET-OMat, search for a special quasirandom structure, and its relaxation to start DFT from (64 atoms): 17 s on 4 vCPUs (AMD EPYC).", "Together these used 4.1 vCPU-hours.", "Its runs, timed or not, include those on its pure end members."]}}